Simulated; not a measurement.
{"formula": "Sr4V2O4(Se2O5)(SeO3)4", "space_group": "Fdd2", "property": "electric field gradients and quadrupole couplings", "method": {"name": "r²SCAN", "program": "dft", "known_error": "In our tests on 74 crystals, 83 quadrupole couplings of various elements lay typically 10% from the measured ones, and within 25% four times in five, though small ones can be far off."}, "notes": ["The gradients are for atoms at rest. Vzz is the tensor's principal value of largest size. A coupling is the size of eQVzz/h, for the isotope's tabulated quadrupole moment Q (Stone, IAEA, INDC(NDS)-0833, 2021). A site's number counts its element's sites in the structure's order.", "The remaining notes are on the crystal's structure and ground state.", "In our tests on thirteen oxides of pentavalent V, the gap in r²SCAN was from 13% narrower than the measured one to 30% wider, and more often wider."], "caution": "Some of these results are doubtful; see the notes after them.", "values": {"sites": {"Sr1": {"Vzz_1e21_V_per_m2": 2.44, "asymmetry": 0.85, "isotope": "87Sr", "quadrupole_coupling_size_MHz": 18.0, "highest_NQR_line_MHz": 2.82}, "Sr2": {"Vzz_1e21_V_per_m2": 4.91, "asymmetry": 0.78, "isotope": "87Sr", "quadrupole_coupling_size_MHz": 36.2, "highest_NQR_line_MHz": 5.73}, "V": {"Vzz_1e21_V_per_m2": 5.7, "asymmetry": 0.91, "Vzz_axis": "at 87° to its shortest bond (to O)", "isotope": "51V", "quadrupole_coupling_size_MHz": 7.16, "highest_NQR_line_MHz": 1.4}, "Se1": {"Vzz_1e21_V_per_m2": -36.7, "asymmetry": 0.19}, "Se2": {"Vzz_1e21_V_per_m2": -35.4, "asymmetry": 0.2}, "Se3": {"Vzz_1e21_V_per_m2": -38.6, "asymmetry": 0.49}, "O1": {"Vzz_1e21_V_per_m2": 14.6, "asymmetry": 0.62, "isotope": "17O", "quadrupole_coupling_size_MHz": 9.04, "highest_NQR_line_MHz": 2.55}, "O2": {"Vzz_1e21_V_per_m2": 14.1, "asymmetry": 0.22, "isotope": "17O", "quadrupole_coupling_size_MHz": 8.71, "highest_NQR_line_MHz": 2.59}, "O3": {"Vzz_1e21_V_per_m2": 13.5, "asymmetry": 0.38, "isotope": "17O", "quadrupole_coupling_size_MHz": 8.33, "highest_NQR_line_MHz": 2.43}, "O4": {"Vzz_1e21_V_per_m2": 14.0, "asymmetry": 0.19, "isotope": "17O", "quadrupole_coupling_size_MHz": 8.66, "highest_NQR_line_MHz": 2.58}, "O5": {"Vzz_1e21_V_per_m2": 13.6, "asymmetry": 0.11, "isotope": "17O", "quadrupole_coupling_size_MHz": 8.44, "highest_NQR_line_MHz": 2.52}, "O6": {"Vzz_1e21_V_per_m2": -3.79, "asymmetry": 0.62, "isotope": "17O", "quadrupole_coupling_size_MHz": 2.35, "highest_NQR_line_MHz": 0.661}, "O7": {"Vzz_1e21_V_per_m2": 13.6, "asymmetry": 0.2, "isotope": "17O", "quadrupole_coupling_size_MHz": 8.4, "highest_NQR_line_MHz": 2.5}, "O8": {"Vzz_1e21_V_per_m2": 12.8, "asymmetry": 0.17, "isotope": "17O", "quadrupole_coupling_size_MHz": 7.91, "highest_NQR_line_MHz": 2.36}, "O9": {"Vzz_1e21_V_per_m2": 13.6, "asymmetry": 0.27, "isotope": "17O", "quadrupole_coupling_size_MHz": 8.43, "highest_NQR_line_MHz": 2.49}, "O10": {"Vzz_1e21_V_per_m2": 4.3, "asymmetry": 0.82, "isotope": "17O", "quadrupole_coupling_size_MHz": 2.66, "highest_NQR_line_MHz": 0.725}, "O11": {"Vzz_1e21_V_per_m2": 13.7, "asymmetry": 0.08, "isotope": "17O", "quadrupole_coupling_size_MHz": 8.49, "highest_NQR_line_MHz": 2.54}}}, "structure": {"cell": {"a": 12.15, "b": 25.342, "c": 12.896}, "sites": [["Sr", "16b", 0.1076, 0.2142, 0], ["Sr", "16b", 0.1209, 0.3775, 0.9769], ["V", "16b", 0.1072, 0.1303, 0.2554], ["Se", "16b", 0.0992, 0.0617, 0.9579], ["Se", "16b", 0.1082, 0.4497, 0.7235], ["Se", "16b", 0.1233, 0.0235, 0.507], ["O", "8a", 0, 0, 0.44], ["O", "16b", 0.0156, 0.4236, 0.5312], ["O", "16b", 0.0339, 0.4056, 0.7978], ["O", "16b", 0.0388, 0.2131, 0.5551], ["O", "16b", 0.0474, 0.0524, 0.8367], ["O", "16b", 0.0585, 0.165, 0.1596], ["O", "16b", 0.0696, 0.0504, 0.6146], ["O", "16b", 0.0703, 0.1546, 0.3978], ["O", "16b", 0.0768, 0.2166, 0.802], ["O", "16b", 0.0808, 0.3279, 0.46], ["O", "16b", 0.0871, 0.3706, 0.1891]], "relaxed_in": "r²SCAN", "starting_structure": "a measured one from the Crystallography Open Database"}, "ground_state": {"method": "r²SCAN", "program": "dft", "energy_above_hull_meV_per_atom": 0, "magnetic_order": "none"}, "notes_on_the_results": {"notes": ["By Löwdin's projections, V's d orbitals hold 3.24 electrons, and dxy + dx²−y² − (dxz + dyz)/2 − dz² is +0.23, with z along the axis of Vzz. These counts move charge from anions to cations, so they compare only between sites with like neighbours, and to about 0.03 electron. A positive imbalance makes Vzz more positive, but uneven p orbitals, which aren't counted, often outweigh it.", "Where the asymmetry is near 1, Vzz's sign and axis say little."]}, "run_times": {"this_property": ["r²SCAN single point with electric field gradients (66 atoms, 45 k-points): 55 s on 16 vCPUs (AMD EPYC).", "r²SCAN single point (66 atoms, 45 k-points): 93 s on 16 vCPUs (AMD EPYC).", "Together these used 39 vCPU-minutes."]}}